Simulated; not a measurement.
{"formula": "NiAu", "space_group": "P4/nmm", "property": "plasma frequency and Fermi velocity", "method": {"name": "r²SCAN", "program": "Our DFT code and BoltzTraP2 26.3.1", "known_error": "In our tests on 28 metals, its plasma frequencies missed the measured ones by 13% in the median and were mostly too high, most of all in the magnets Fe and FeSn, at 1.7 and 2.6 times the measured."}, "notes": ["BoltzTraP2 interpolated the bands from 455 irreducible k-points. The sums over the Fermi surface are at 300 K, without spin–orbit coupling. The plasma frequency is Drude's, unscreened. All electrons are taken to have one mean free path λ, which isn't calculated. Correlations that make electrons heavier are left out.", "These are the figures of the magnetic order that is given, and can change much with that order.", "The remaining notes are on the crystal's structure and ground state.", "r²SCAN can give a metal moments that are too large, or that the real one lacks, and can choose the wrong order."], "caution": "The crystal's structure or ground state is in some doubt; see the notes after the results.", "values": {"plasma_frequency_eV": 4.78, "rms_fermi_velocity_1e5_m_per_s": 4.37, "resistivity_times_mean_free_path_1e-16_ohm_m2": 11.7, "lowest_plasma_frequency_eV": 4.74, "highest_plasma_frequency_eV": 4.85, "resistivity_times_mean_free_path_along_best_axis_1e-16_ohm_m2": 10.8, "resistivity_times_mean_free_path_along_worst_axis_1e-16_ohm_m2": 12.2}, "structure": {"origin_choice": 2, "cell": {"a": 2.808, "c": 7.148}, "sites": [["Ni", "2c", 0.25, 0.25, 0.0933], ["Au", "2c", 0.25, 0.25, 0.6558]], "relaxed_in": "r²SCAN", "starting_structure": "a calculated one from the Alexandria database"}, "ground_state": {"method": "r²SCAN", "program": "our DFT code", "energy_above_hull_meV_per_atom": 87, "magnetic_order": "antiferromagnetic", "kind_of_order_is_decided_in_this_method": false}, "repeats": [{"of": "a sum over the Fermi surface", "report": ["Fermi surface at 300 K, on the structure that our DFT code relaxed, by BoltzTraP2 on VASP's bands in r²SCAN without spin–orbit coupling.", "The plasma frequency is 4.95 eV in the ab plane and 4.99 along c, with a root mean square of 4.96. The root-mean-square velocity is 4.61 × 10⁵ m/s. On its own k-mesh and at 300 K, this sum has 0.62 states per eV and atom at the Fermi level.", "With one mean free path for all electrons, the resistivity times that path is 11.5 × 10⁻¹⁶ Ω m² in the ab plane and 11.3 along c, with a harmonic mean of 11.4.", "Each run chooses its own uniform k-mesh, which here has 38,088 points, so part of any difference from another run may be the mesh's."], "run_times": {"this_calculation": ["BoltzTraP2, band interpolation and Boltzmann transport, 5 runs (8 atoms): from 15 s (16 bands, 84 irreducible k-points) to 1.7 min (24 bands, 2,880 irreducible k-points) on 4 vCPUs, summing to 3.6 min."]}}], "notes_on_the_results": {"notes": ["The plasma frequency is 4.74 eV in the ab plane and 4.85 along c, with a root mean square of 4.78. On their own k-mesh, these sums have 0.64 states per eV and atom at the Fermi level.", "The resistivity times λ is 12.2 × 10⁻¹⁶ Ω m² in the ab plane and 10.8 along c, with a harmonic mean of 11.7.", "The remaining notes are on the crystal's structure and ground state.", "The magnetic order is undecided, since the lowest states are too close to rank with confidence."]}, "run_times": {"this_property": ["Our DFT code, r²SCAN single point with band energies, 5 runs (8 atoms, 1,944 k-points, spin-polarised): from 15 s (bands at 180 k-points) to 33 s (bands at 455 k-points) on 16 vCPUs, summing to 2.0 min.", "BoltzTraP2, band interpolation and Boltzmann transport, 3 runs (8 atoms): from 13 s (16 bands, 84 irreducible k-points) to 32 s (24 bands, 180 irreducible k-points) on 4 vCPUs (AMD EPYC), summing to 74 s.", "Together these used 38 vCPU-minutes."]}}